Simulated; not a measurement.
{"formula": "Pd6AgZn2", "space_group": "Fmmm", "property": "orbital make-up of the electronic states", "method": {"name": "r²SCAN, with Löwdin's projections of the states", "program": "our DFT code", "known_error": "In our tests on 61 crystals, our DFT code and VASP agreed within 0.05 eV on a centre and 1 point on a share nine times in ten, but another choice of orbitals often changes a share by 10 to 60% of itself, and typically moves a centre by 0.1 eV, or by 0.3 for an early metal's d and 0.7 for a metal's p."}, "notes": ["Our DFT code projects the states on free atoms' orbitals, made orthogonal by Löwdin's method, and our own script averages over energy, so counts and shares are approximate.", "A shell's centre is the mean energy of the middle 80% of its filled states, over all its element's atoms, and its marks are the means around their 10% and 90% points. Its count includes its share of the bonds, so a formally empty shell has one too.", "In our tests against measurement (in arXiv:1505.05245 and arXiv:2007.11150), r²SCAN put the d states of Zn and Cd 1.6 to 3.2 eV too high.", "Energies are from the Fermi level, and states are counted down to −12 eV, or −17 for Zn 3d. A shell may have gaps between its marks, so its centre is a mean and needn't be a level. Weight in a distant band can pull a mark far out, and the centre too.", "Densities of states are of both spins, and are converged to about 5%, except beside narrow peaks and in dips. Those at the Fermi level are averaged over about 0.1 eV, so beside a steep edge they take in its tail.", "The rest of the states lies in shells that aren't named, such as most elements' outer s, or in no orbital, as between the atoms. Most metals' empty p shells aren't projected on, so their neighbours' counts and shares take in part of that weight."], "values": {"filled_shells": {"Pd 4d": {"electrons_per_atom": 9.5, "centre_eV": -2.35, "lower_mark_eV": -4.4, "upper_mark_eV": -0.7}, "Ag 4d": {"electrons_per_atom": 9.8, "centre_eV": -4.54, "lower_mark_eV": -5.6, "upper_mark_eV": -2.0}, "Zn 3d": {"electrons_per_atom": 10.0, "centre_eV": -6.98, "lower_mark_eV": -7.2, "upper_mark_eV": -6.3}}, "states_at_the_fermi_level_per_eV_per_atom": 0.42, "mean_states_per_eV_per_atom_in_ranges_from_the_fermi_level": {"−1.5 to 0 eV": 1.35, "−0.3 to 0 eV": 0.63, "0 to 0.3 eV": 0.32, "0 to 1.5 eV": 0.28}, "shares_at_the_fermi_level_percent": {"Pd 4d": 67, "Ag 4d": 3, "the rest": 30}, "states_at_the_fermi_level_per_eV_per_atom_of_its_element": {"Pd 4d": 0.42, "Ag 4d": 0.11, "Zn 3d": 0.006}}, "structure": {"cell": {"a": 4.102, "b": 10.537, "c": 12.304}, "sites": [["Pd", "8h", 0, 0.3336, 0], ["Pd", "16m", 0, 0.1575, 0.1719], ["Ag", "4a", 0, 0, 0], ["Zn", "8i", 0, 0, 0.3383]], "relaxed_in": "r²SCAN", "starting_structure": "a calculated one from the Alexandria database"}, "ground_state": {"method": "r²SCAN", "program": "our DFT code", "energy_above_hull_meV_per_atom": 39, "magnetic_order": "none"}, "notes_on_the_results": {"notes": ["Within 1.5 eV of the Fermi level the density of states, per eV and atom and averaged over about 0.1 eV, is highest (2.04) at −0.80 eV. It stays above half of that from −2.98 to −0.33 eV, which reaches beyond those 1.5 eV. Within 1.5 eV of the Fermi level it is lowest (0.25) at +0.85 eV."]}, "run_times": {"this_property": ["Our DFT code, r²SCAN single point with density of states (9 atoms, 10×10×10 k-mesh, 18×18×18 k-mesh for the density of states): 73 s on 16 vCPUs (AMD EPYC)."]}}